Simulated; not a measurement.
{"formula": "Y6ReO12", "space_group": "R-3", "property": "Bader charges", "method": {"name": "r²SCAN, with Bader's analysis of the density", "program": "our DFT code", "known_error": "In our tests on over 100 crystals, our DFT code's and VASP's mean charges of an element differed by 0.01 e in the median, and by about 0.3 e at most, in perchlorates, where our DFT code's match a calculation with all the electrons."}, "notes": ["Sites are numbered by element in the order of the structure's list, and are given only where an element's atoms differ by 0.05 e or more.", "A Bader charge is not an oxidation state: in a salt it's usually smaller, and in an alloy it also counts how the atoms share the space.", "Our own script averages the atoms' charges, and gives any maximum of the density on a bond between two like atoms of a non-metal or metalloid to those atoms.", "The values leave out spin–orbit coupling.", "The remaining notes are on the crystal's structure and ground state.", "The magnetic orders were compared without spin–orbit coupling, which is strong on Re, and can change which is lowest.", "r²SCAN can choose the wrong magnetic order, or give one to a crystal that really has none."], "caution": "The crystal's structure or ground state is in some doubt; see the notes after the results.", "structure": {"cell": {"a": 9.765, "c": 9.3}, "sites": [["Y", "18f", 0.0422, 0.2542, 0.6446], ["Re", "3a", 0, 0, 0], ["O", "18f", 0.0322, 0.2237, 0.4004], ["O", "18f", 0.0387, 0.1842, 0.89]], "relaxed_in": "r²SCAN", "starting_structure": "a calculated one from the Open Quantum Materials Database"}, "values": {"mean_charges_e": {"Y": 2.24, "Re": 2.87, "O": -1.36}, "charges_of_unlike_sites_e": {"O1": -1.44, "O2": -1.27}, "mean_basin_volumes_Å3": {"Y": 12.4, "Re": 9.8, "O": 14.3}}, "ground_state": {"method": "r²SCAN", "program": "our DFT code", "energy_above_hull_meV_per_atom": 0, "magnetic_order": "ferromagnetic", "kind_of_order_is_decided_in_this_method": false}, "notes_on_the_results": {"notes": ["The remaining notes are on the crystal's structure and ground state.", "The magnetic order is undecided, since the lowest states are too close to rank with confidence.", "Without a U, the gap in r²SCAN of a compound with moments on an open d shell can be several times too narrow."]}, "run_times": {"this_property": ["Our DFT code, r²SCAN single point with Bader charges (19 atoms, 160 k-points, spin-polarised): 13 s on 16 vCPUs (AMD EPYC)."]}}